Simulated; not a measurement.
{"formula": "Ca3Pd4Al2", "space_group": "C2/m", "property": "relaxed structure and formation energy", "method": {"name": "r²SCAN", "program": "dft", "known_error": "On alloys and other crystals with few anions or none in our tests, it missed measured formation enthalpies by 0.05 eV per atom and volumes by 1.5% on average. Its competing phases and elements may have used any of our builds. Put on one zero, their energies agreed within 0.13 meV per atom in nine of ten, but about one magnetic run in fifty ended in another state."}, "notes": ["A learned potential took the relaxation's first steps, and DFT finished it. No distortion of lower symmetry was looked for, except any that an order of spins or orbitals brings, so the crystal may be unstable against one.", "The hull is built from a list of measured and predicted phases of these elements, in the same method. Most of those were relaxed by a learned potential and then loosely by DFT, which in a few left the potential's cell as it was.", "In our tests the cohesive energies of 22 transition metals missed by 0.4 eV per atom on average, and a compound carries its elements' errors in proportion.", "The states at the Fermi level are averaged over about 0.1 eV.", "A label such as Ca1 counts that element's sites, in the structure's order.", "The formation energy is relative to fcc Ca, fcc Pd (ferromagnetic in r²SCAN, unlike the real metal; the moments lower that metal by about 10 meV per Pd atom) and fcc Al.", "Our list of phases has no other structure of this formula, so none was compared."], "structure": {"cell": {"a": 10.644, "b": 4.203, "c": 8.673, "beta": 99.92}, "sites": [["Ca", "2a", 0, 0, 0], ["Ca", "4i", 0.3789, 0, 0.6153], ["Pd", "4i", 0.0937, 0, 0.6374], ["Pd", "4i", 0.2766, 0, 0.9103], ["Al", "4i", 0.3188, 0, 0.2135]], "relaxed_in": "r²SCAN", "before_relaxation": {"source": "a calculated one from the Alexandria database", "space_group": "C2/m", "cell": {"a": 10.697, "b": 4.203, "c": 8.752, "beta": 99.25}, "sites": [["Ca", "2a", 0, 0, 0], ["Ca", "4i", 0.3784, 0, 0.6146], ["Pd", "4i", 0.0931, 0, 0.6376], ["Pd", "4i", 0.2786, 0, 0.9102], ["Al", "4i", 0.3211, 0, 0.2141]]}}, "values": {"formation_energy_eV_per_atom": -0.78, "energy_above_hull_meV_per_atom": 36, "cohesive_energy_eV_per_atom": 4.1, "band_gap_eV": 0.0, "states_at_fermi_level_per_eV_per_atom": 0.45, "unenhanced_sommerfeld_coefficient_mJ_per_K2_per_mol_of_atoms": 1.06, "density_g_per_cm3": 5.21, "volume_Å3_per_atom": 21.24, "magnetic_order": "none", "dimensions_of_bonding": 3, "is_polar": false, "nearest_neighbours_Å": {"Pd–Al": 2.5, "Ca–Pd": 2.95}, "neighbours": {"Ca1": "8 Pd (6 at 3.17 and 2 at 3.46 Å), 6 Al (2 at 3.57 and 4 at 3.58 Å) and 4 Ca at 3.97 Å", "Ca2": "6 Pd (1 at 2.95, 1 at 3.07 and 4 at 3.09 Å), 4 Al (1 at 3.30, 1 at 3.43 and 2 at 3.48 Å) and 5 Ca (1 at 3.53, 2 at 3.75 and 2 at 3.97 Å)", "Pd1": "2 Al at 2.56 Å, 2 Pd at 2.79 and 2.83 Å and 6 Ca (1 at 3.07, 4 at 3.09 and 1 at 3.46 Å)", "Pd2": "3 Al (2 at 2.50 and 1 at 2.59 Å), 3 Pd (2 at 2.73 and 1 at 2.79 Å) and 4 Ca (1 at 2.95 and 3 at 3.17 Å)", "Al": "5 Pd (2 at 2.50, 2 at 2.56 and 1 at 2.59 Å) and 7 Ca at 3.30 to 3.58 Å [distorted icosahedron]"}, "lowest_mixture_of_other_formulas": [{"formula": "Ca2Pd2Al", "space_group": "C2/c", "share_of_atoms": 0.556, "formation_energy_eV_per_atom": -0.787, "structure_is_from": "the Materials Project"}, {"formula": "Ca2Pd3Al", "space_group": "R-3m", "share_of_atoms": 0.222, "formation_energy_eV_per_atom": -0.818, "structure_is_from": "Alexandria"}, {"formula": "CaPd3Al2", "space_group": "Imma", "share_of_atoms": 0.222, "formation_energy_eV_per_atom": -0.888, "structure_is_from": "our own calculations"}], "energy_above_that_mixture_meV_per_atom": 36}, "notes_on_the_results": {"notes": ["The relaxed crystal is itself among the listed phases, one from Alexandria.", "No lower state came from starting with parallel spins."]}, "run_times": {"relaxation_and_ground_state": ["The learned potential PET-MAD, first guess at the structure, which DFT may not use (9 atoms): 15 s on 4 vCPUs (AMD EPYC).", "r²SCAN single point, 2 runs (9 atoms): 12 s (200 k-points, light settings) and 26 s (60 k-points, spin-polarised) on 4 vCPUs (Intel Xeon).", "r²SCAN single point, 3 runs (9 atoms): from 4 s (200 k-points, spin-polarised, light settings) to 12 s (480 k-points) on 16 vCPUs, summing to 26 s.", "r²SCAN relaxation, 2 runs (9 atoms): 6 s (200 k-points, 6 steps) and 9 s (480 k-points, 5 steps) on 16 vCPUs (AMD EPYC).", "r²SCAN single point with band energies (9 atoms, 240 k-points, bands at 368 k-points): 15 s on 16 vCPUs (AMD EPYC).", "Together these used 18 vCPU-minutes."]}}